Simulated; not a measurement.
{"formula": "Cs4MnSb2Br12", "space_group": "R-3m", "property": "altermagnetism and spin splitting", "method": {"name": "r²SCAN+U+rVV10 (U = 1.7 eV on Mn)", "program": "dft", "known_error": "Its classing of a given order agreed with a second analysis for all 137 antiferromagnets in our tests, so it is as sure as the calculated order and structure."}, "notes": ["These values belong to the calculated collinear order, which may well not be the real one, and another order would have others.", "The values leave out spin–orbit coupling.", "The remaining notes are on the crystal's structure and ground state.", "In our tests on five chlorides and bromides, the gap in r²SCAN with a U was up to 1.5 eV too narrow.", "r²SCAN+U+rVV10 can choose the wrong magnetic order, or give one to a crystal that really has none."], "structure": {"cell": {"a": 7.791, "c": 38.227}, "sites": [["Cs", "6c", 0, 0, 0.1233], ["Cs", "6c", 0, 0, 0.3738], ["Mn", "3a", 0, 0, 0], ["Sb", "6c", 0, 0, 0.2449], ["Br", "18h", 0.1606, 0.8394, 0.9597], ["Br", "18h", 0.1648, 0.8352, 0.2071]], "relaxed_in": "r²SCAN+U+rVV10 (U = 1.7 eV on Mn)", "starting_structure": "a guess, made by putting other elements into another crystal's structure, and relaxing or resizing it with learned potentials"}, "values": {"is_altermagnet": false, "largest_spin_moment_within_a_sphere_μB": 4.51}, "ground_state": {"method": "r²SCAN+U+rVV10", "program": "dft", "energy_above_hull_meV_per_atom": 5, "magnetic_order": "antiferromagnetic"}, "notes_on_the_results": {"notes": ["In the calculated order, spins are opposed in 2/3 of the Mn–Mn pairs at 7.79 Å. The real crystal's pattern can be another.", "It isn't an altermagnet, since a translation takes one spin's atoms to the other's, which makes the two spins' bands the same at every k-point. None of the orders that were searched is one.", "The remaining notes are on the crystal's structure and ground state.", "The spins lie 7.8 Å or more apart and hardly couple, so they would be paramagnetic at all but the lowest temperatures."]}}